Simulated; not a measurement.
{"formula": "CuFeCm2O6", "space_group": "P2_1/c", "property": "electric field gradients and quadrupole couplings", "method": {"name": "r²SCAN+U (U = 3 eV on Cu and 2.5 eV on Fe)", "program": "dft", "known_error": "In our tests on 74 crystals, none a known magnet or with a U, 83 quadrupole couplings lay typically 10% from the measured ones, but small ones can be far off, and in four salts with nearly degenerate d orbitals Fe's Mössbauer splittings were mostly 1.6 to 3 times too large."}, "notes": ["The gradients are for atoms at rest. Vzz is the tensor's principal value of largest size. A coupling is the size of eQVzz/h, for the isotope's tabulated quadrupole moment Q (Stone, IAEA, INDC(NDS)-0833, 2021). A site's number counts its element's sites in the structure's order.", "Spin–orbit coupling is left out, which can move the gradients at and beside Cm. In our tests it moved some heavy elements' by next to nothing, and Bi's in Bi₂Se₃ by over half.", "The remaining notes are on the crystal's structure and ground state.", "Nearly all the compounds of Cm from which the hull is built are copies of like elements' compounds, so a missing competing phase is likelier than usual.", "The ground state's two gaps alone don't show whether spin–orbit coupling has inverted the bands.", "In our tests on ten oxides and oxychlorides of divalent Cu, the gap in r²SCAN with a U missed measured ones by 0.4 eV on average, and was from 1.0 too narrow to 0.4 too wide.", "With spin–orbit coupling a gap in r²SCAN+U is usually too narrow, unless the bands are inverted, so it needn't be nearer the real one than the gap without.", "r²SCAN+U can choose the wrong magnetic order, or give one to a crystal that really has none.", "Where Cu is beyond divalent, the gap and the moments can be false: r²SCAN with a U gave both to LaCuO₃, whose films are paramagnetic metals (Wang et al., arXiv:2504.07369, 2025)."], "caution": "Some of these results are doubtful; see the notes after them.", "values": {"sites": {"Cu": {"Vzz_1e21_V_per_m2": 0.51, "asymmetry": 0.73, "isotope": "63Cu", "quadrupole_coupling_size_MHz": 2.73, "highest_NQR_line_MHz": 1.48}, "Fe": {"Vzz_1e21_V_per_m2": 1.0, "asymmetry": 0.81}, "Cm": {"Vzz_1e21_V_per_m2": null}, "O1": {"Vzz_1e21_V_per_m2": 7.76, "asymmetry": 0.12, "isotope": "17O", "quadrupole_coupling_size_MHz": 4.81, "highest_NQR_line_MHz": 1.44}, "O2": {"Vzz_1e21_V_per_m2": 7.75, "asymmetry": 0.22, "isotope": "17O", "quadrupole_coupling_size_MHz": 4.8, "highest_NQR_line_MHz": 1.43}, "O3": {"Vzz_1e21_V_per_m2": 7.65, "asymmetry": 0.2, "isotope": "17O", "quadrupole_coupling_size_MHz": 4.74, "highest_NQR_line_MHz": 1.41}}}, "structure": {"cell": {"a": 5.386, "b": 5.576, "c": 9.407, "beta": 125.1}, "sites": [["Cu", "2a", 0, 0, 0], ["Fe", "2d", 0.5, 0, 0.5], ["Cm", "4e", 0.2638, 0.0571, 0.7497], ["O", "4e", 0.1623, 0.0231, 0.2512], ["O", "4e", 0.253, 0.7037, 0.0465], ["O", "4e", 0.3443, 0.2074, 0.0475]], "relaxed_in": "r²SCAN+U (U = 3 eV on Cu and 2.5 eV on Fe)", "starting_structure": "a guess, made by putting other elements into another crystal's structure, with its cell estimated from like compounds, by learned potentials and a fit to DFT's volumes"}, "ground_state": {"method": "r²SCAN+U", "program": "dft", "energy_above_hull_meV_per_atom": 26, "magnetic_order": "ferrimagnetic"}, "notes_on_the_results": {"notes": ["In 10²¹ V/m², Vzz comes out as −29.2 (asymmetry 0.12) at Cm. That isn't given as a value, since the f shell may be partly filled, and this calculation can't be relied on for which of its orbitals are filled.", "By Löwdin's projections, Cu's d orbitals hold 9.14 electrons, and dxy + dx²−y² − (dxz + dyz)/2 − dz² is −0.01, with z along the axis of Vzz. These counts move charge from anions to cations, so they compare only between sites with like neighbours, and to about 0.03 electron. A positive imbalance makes Vzz more positive, but uneven p orbitals, which aren't counted, often outweigh it.", "The gradients are those of the magnetic state, whose order, uneven filling of the orbitals or slight distortion can give a site a gradient or an asymmetry that the structure's symmetry forbids. Where it makes a site's atoms differ, the largest is given. Vzz runs from −0.36 to +0.51 at Cu, from +0.76 to +1.00 at Fe and from −29.2 to −26.7 at Cm. An NQR line leaves out the hyperfine field of that order, which would split it.", "Where the asymmetry is near 1, Vzz's sign and axis say little."]}, "run_times": {"this_property": ["r²SCAN+U single point with electric field gradients (20 atoms, 180 k-points, spin-polarised): 2.7 min on 16 vCPUs (Intel Xeon).", "r²SCAN+U single point (20 atoms, 180 k-points, spin-polarised): 3.1 min on 16 vCPUs (Intel Xeon).", "Together these used 92 vCPU-minutes."]}}